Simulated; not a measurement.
{"material": "ScB₁₂ on c-BN(001)", "family": "contacts to nitride semiconductors", "design": {"semiconductor": "c-BN", "face": "(001)", "contact": "ScB12"}, "name": "ScB₁₂ on c-BN(001)", "semiconductor": "c-BN", "semiconductor_face": "(001)", "contact": "ScB12", "contact_structure": "relaxed from COD 1511397", "contact_space_group": "Fm-3m", "spin": "none, so any magnetic order is left out", "terminating_element": null, "segregated_element": null, "method": "Periodic cells of alternating semiconductor and contact, each with two interfaces and its own orientation of the contact, which takes the strain. The learned potential PET-MAD chose each cell's endings and arrangement. Our DFT code then relaxed all but the semiconductor's middle in r²SCAN (PAW, 480 eV). A barrier joins r²SCAN's Fermi level to the bulk's HSE06 band edges through the electrostatic potential in that middle, with spin–orbit coupling in the valence edge. It and the interface energy are means of the cell's two interfaces. The interface energy is against the bulk semiconductor and the strained contact, whose strain energy is the learned potential's, at the chemical potentials given, which are in the middle of any range that is left free, and against the pure element for any added atoms. That with no reservoir has each cell at the potentials that favour it least, of those that the two crystals allow. A relaxation has settled once its forces are under 0.12 eV/Å and the next step promises under 0.03 eV, or once they are under 0.35 eV/Å and two steps have gained under 0.03 eV.", "check_against_measurements": {"summary": "This method failed its comparison with measurements on such contacts. Against published electron barriers of 13 contacts on GaN and AlN, it was 1.16 eV off (root mean square), though studies of n-type and p-type layers differ by more than that among themselves. Within one study, the difference between two contacts was 1.00 eV off, which is worse than the 0.42 eV of predicting none. AlGaN₂, BN, most compounds and interface energies are unchecked. That comparison came before the search was made to favour stoichiometric faces, and a rerun of most of its cases was still worse than predicting none. The calculated gaps of GaN and AlN are 3.15 and 5.61 eV, against a measured 3.43 (Liu et al., MRS Proceedings) and 6.02 (Physical Review B 82, 075208, 2010). So these values are this method's, and aren't known to be a real contact's.", "properties": {}}, "notes": ["with one cell, the barrier is that of the arrangement found, and another search could give a different one", "every interface is clean and at 0 K; the search lets the outer 3 to 4 Å of each crystal mix, which for a reactive metal can take up most or all of the contact, as that may be only 11 Å thick", "the search is short and can miss the lowest arrangement, and the barriers have no image lowering or band bending", "the k-mesh is shifted to leave out the zone's centre, so states at a band's very edge aren't sampled; a negative barrier means that the Fermi level lies in the band, and its size is rough", "VASP supplied the band edges' small steps from the k-mesh to the true extrema, and the spin–orbit shift", "in choosing the cells, any more or less N than a stoichiometric face has was priced at whichever end of the semiconductor's range of chemical potentials favours it least"], "electron_barrier_eV": 3.32, "hole_barrier_eV": 2.46, "hse06_band_gap_eV": 5.78, "interface_energy_J_per_m2": 2.43, "interface_energy_with_no_reservoir_J_per_m2": 2.64, "values_are": "means over the cells", "cells_without_a_result": 0, "barrier_standard_error_eV": 0.27, "barrier_standard_error_is": "from the 0.27 eV by which such a contact's cells usually scatter", "chemical_potentials_against_the_elements_eV": {"B": -0.12, "N": -2.52, "Sc": -1.49}, "cells": [{"contact_face": "(110)", "contact_strains_percent": [3.6, -2.3], "area_angstrom2": 39.2, "formula": "B112N60Sc5", "electron_barrier_eV": 3.32, "hole_barrier_eV": 2.46, "interface_energy_J_per_m2": 2.43, "k_mesh": [6, 4, 1], "largest_force_eV_per_angstrom": 0.312, "relaxation_settled": true, "thickest_mixed_layer_angstrom": 0.0, "contact_atoms": 63, "contact_atoms_over_3.6_angstrom_from_the_semiconductors": 32, "structure_from_the_learned_potential": {"lattice_angstrom": [[5.11, 0.0, 0.0], [0.0, 7.665, 0.0], [-1.107, -0.001, 29.941]], "species": ["B", "B", "B", "B", "B", "B", "B", "B", "B", "B", "Sc", "B", "B", "B", "B", "B", "N", "N", "N", "N", "N", "N", "B", "B", "B", "B", "B", "B", "N", "N", "N", "N", "N", "N", "B", "B", "B", "B", "B", "B", "N", "N", "N", "N", "N", "N", "B", "B", "B", "B", "B", "B", "N", "N", "N", "N", "N", "N", "B", "B", "B", "B", "B", "B", "N", "N", "N", "N", "N", "N", "B", "B", "B", "B", "B", "B", "N", "N", "N", "N", "N", "N", "B", "B", "B", "B", "B", "B", "N", "N", "N", "N", "N", "N", "B", "B", "B", "B", "B", "B", "N", "N", "N", "N", "N", "N", "B", "B", "B", "B", "B", "B", "N", "N", "N", "N", "N", "N", "B", "B", "B", "B", "B", "B", "N", "N", "N", "N", "N", "N", "B", "B", "B", "B", "B", "Sc", "B", "B", "B", "B", "B", "B", "B", "B", "B", "B", "B", "B", "Sc", "B", "B", "B", "B", "B", "B", "B", "B", "B", "B", "B", "B", "Sc", "B", "B", "B", "B", "B", "B", "B", "B", "B", "B", "B", "B", "Sc", "B", "B"], "cartesian_positions_angstrom": [[5.014, 5.163, -11.372], [3.236, 2.531, -11.421], [1.786, 0.003, -11.39], [5.011, 2.5, -11.376], [3.24, 5.128, -11.417], [0.771, 6.438, -10.547], [4.135, 3.828, -10.559], [0.765, 1.228, -10.55], [2.56, 1.287, -10.386], [2.562, 6.376, -10.39], [1.453, 3.83, -9.894], [3.601, 1.246, -8.973], [3.593, 6.418, -8.971], [1.29, 6.383, -8.952], [1.287, 1.277, -8.956], [3.919, 3.833, -8.937], [3.833, 2.537, -8.163], [3.837, 5.128, -8.159], [3.84, 7.664, -8.149], [1.284, 5.16, -8.102], [1.292, 7.664, -8.113], [1.283, 2.499, -8.106], [0.031, 5.12, -7.221], [0.028, 2.546, -7.224], [2.521, 5.112, -7.21], [2.518, 2.556, -7.211], [-0.005, -0.001, -7.204], [2.537, 7.667, -7.174], [-0.002, 3.833, -6.335], [2.553, 3.834, -6.332], [5.108, 6.396, -6.316], [5.101, 1.269, -6.316], [2.562, 6.393, -6.309], [2.561, 1.275, -6.309], [3.833, 3.833, -5.425], [1.274, 3.833, -5.423], [1.276, 6.388, -5.401], [1.273, 1.274, -5.404], [3.84, 6.393, -5.406], [3.833, 1.278, -5.405], [1.275, 5.104, -4.52], [3.836, 2.557, -4.52], [3.833, 5.11, -4.518], [1.274, 2.558, -4.518], [1.278, -0.001, -4.505], [3.834, 7.668, -4.505], [2.558, 0.001, -3.605], [2.56, 2.555, -3.614], [2.554, 5.11, -3.614], [5.109, 0.0, -3.605], [5.107, 2.557, -3.611], [5.112, 5.108, -3.614], [2.555, 1.278, -2.71], [2.555, 3.832, -2.71], [2.555, 6.387, -2.71], [5.11, 1.278, -2.71], [5.11, 3.832, -2.71], [5.11, 6.387, -2.71], [3.832, 6.387, -1.807], [3.832, 1.278, -1.807], [3.832, 3.832, -1.807], [1.278, 6.387, -1.807], [1.278, 1.278, -1.807], [1.278, 3.832, -1.807], [3.832, 7.665, -0.903], [3.832, 2.555, -0.903], [3.832, 5.11, -0.903], [1.278, 7.665, -0.903], [1.278, 2.555, -0.903], [1.278, 5.11, -0.903], [0.0, 5.11, 0.0], [0.0, 0.0, 0.0], [0.0, 2.555, 0.0], [2.555, 5.11, 0.0], [2.555, 0.0, 0.0], [2.555, 2.555, 0.0], [0.0, 6.387, 0.903], [0.0, 1.278, 0.903], [0.0, 3.832, 0.903], [2.555, 6.387, 0.903], [2.555, 1.278, 0.903], [2.555, 3.832, 0.903], [1.278, 3.832, 1.807], [1.278, 6.387, 1.807], [1.278, 1.278, 1.807], [3.832, 3.832, 1.807], [3.832, 6.387, 1.807], [3.832, 1.278, 1.807], [1.278, 5.11, 2.71], [1.278, 7.665, 2.71], [1.278, 2.555, 2.71], [3.832, 5.11, 2.71], [3.832, 7.665, 2.71], [3.832, 2.555, 2.71], [2.556, 2.556, 3.605], [2.554, 5.112, 3.602], [2.554, 0.004, 3.606], [0.0, 2.557, 3.605], [0.002, 5.108, 3.604], [0.001, 0.004, 3.605], [0.007, 1.282, 4.505], [2.557, 1.284, 4.507], [2.557, 6.384, 4.502], [0.004, 6.386, 4.502], [5.111, 3.832, 4.51], [2.551, 3.835, 4.506], [3.837, 1.282, 5.396], [1.285, 1.294, 5.401], [3.834, 6.381, 5.395], [1.284, 6.381, 5.404], [1.276, 3.836, 5.415], [3.829, 3.833, 5.407], [1.313, 0.008, 6.289], [3.852, 7.662, 6.289], [3.822, 2.548, 6.305], [3.823, 5.116, 6.305], [1.269, 2.566, 6.323], [1.269, 5.102, 6.326], [0.039, 7.666, 7.148], [2.595, 7.667, 7.184], [2.541, 2.58, 7.227], [5.09, 2.563, 7.212], [2.543, 5.093, 7.224], [5.088, 5.101, 7.216], [0.051, 6.426, 8.094], [0.054, 1.242, 8.092], [2.487, 3.838, 8.159], [2.612, 1.299, 8.119], [2.607, 6.37, 8.125], [4.931, 3.829, 8.118], [3.689, 3.835, 8.957], [3.92, 6.57, 8.962], [3.921, 1.11, 8.962], [1.347, 1.149, 8.956], [1.342, 6.512, 8.965], [0.841, 3.831, 9.883], [3.604, 0.003, 10.176], [1.851, -0.0, 10.252], [1.116, 1.538, 10.627], [1.112, 6.128, 10.634], [4.491, 6.28, 10.747], [3.466, 3.831, 10.791], [4.494, 1.387, 10.741], [2.126, 2.747, 11.493], [0.458, 7.668, 11.497], [3.767, 5.233, 11.854], [2.118, 4.914, 11.493], [3.777, 2.433, 11.848], [3.131, 7.671, 12.52], [1.348, 3.829, 12.624], [4.76, 3.838, 12.392], [4.037, 4.965, 13.527], [2.357, 2.409, 13.185], [0.379, 7.665, 13.27], [4.039, 2.701, 13.526], [2.346, 5.264, 13.182], [4.877, 6.273, 14.319], [1.5, 1.107, 14.041], [2.868, 3.838, 14.226], [4.889, 1.399, 14.323], [1.482, 6.562, 14.039], [0.402, 3.836, 15.234], [3.914, 7.671, 15.007], [2.235, 7.661, 15.201], [1.259, 1.391, 15.781], [4.67, 6.506, 16.053], [3.037, 3.83, 15.924], [1.256, 6.271, 15.784], [4.679, 1.162, 16.06], [2.059, 2.597, 16.723], [3.808, 5.21, 16.823], [0.729, 7.666, 16.816], [2.059, 5.071, 16.729], [3.805, 2.454, 16.818], [3.157, 7.656, 17.81], [1.249, 3.834, 17.671], [4.68, 3.828, 17.623]]}, "structure_relaxed_in_r2scan": {"lattice_angstrom": [[5.11, 0.0, 0.0], [0.0, 7.665, 0.0], [-1.061, -0.002, 29.927]], "species": ["B", "B", "B", "B", "B", "B", "B", "B", "B", "B", "Sc", "B", "B", "B", "B", "B", "N", "N", "N", "N", "N", "N", "B", "B", "B", "B", "B", "B", "N", "N", "N", "N", "N", "N", "B", "B", "B", "B", "B", "B", "N", "N", "N", "N", "N", "N", "B", "B", "B", "B", "B", "B", "N", "N", "N", "N", "N", "N", "B", "B", "B", "B", "B", "B", "N", "N", "N", "N", "N", "N", "B", "B", "B", "B", "B", "B", "N", "N", "N", "N", "N", "N", "B", "B", "B", "B", "B", "B", "N", "N", "N", "N", "N", "N", "B", "B", "B", "B", "B", "B", "N", "N", "N", "N", "N", "N", "B", "B", "B", "B", "B", "B", "N", "N", "N", "N", "N", "N", "B", "B", "B", "B", "B", "B", "N", "N", "N", "N", "N", "N", "B", "B", "B", "B", "B", "Sc", "B", "B", "B", "B", "B", "B", "B", "B", "B", "B", "B", "B", "Sc", "B", "B", "B", "B", "B", "B", "B", "B", "B", "B", "B", "B", "Sc", "B", "B", "B", "B", "B", "B", "B", "B", "B", "B", "B", "B", "Sc", "B", "B"], "cartesian_positions_angstrom": [[4.979, 5.126, -11.352], [3.2, 2.557, -11.412], [1.731, 0.002, -11.355], [4.977, 2.546, -11.351], [3.203, 5.115, -11.413], [0.752, 6.342, -10.522], [4.078, 3.836, -10.55], [0.753, 1.331, -10.523], [2.523, 1.338, -10.382], [2.523, 6.33, -10.382], [1.44, 3.835, -9.891], [3.66, 1.263, -9.004], [3.66, 6.41, -9.004], [1.269, 6.383, -8.932], [1.268, 1.289, -8.931], [3.922, 3.833, -8.932], [3.841, 2.544, -8.153], [3.841, 5.125, -8.158], [3.84, 7.669, -8.158], [1.285, 5.169, -8.09], [1.296, 7.668, -8.113], [1.282, 2.504, -8.088], [0.034, 5.123, -7.227], [0.033, 2.553, -7.224], [2.528, 5.107, -7.218], [2.526, 2.563, -7.217], [0.005, -0.004, -7.216], [2.546, 7.666, -7.192], [-0.004, 3.839, -6.329], [2.565, 3.835, -6.32], [5.099, 6.394, -6.306], [5.102, 1.27, -6.32], [2.572, 6.39, -6.311], [2.568, 1.279, -6.313], [3.839, 3.833, -5.414], [1.277, 3.83, -5.425], [1.282, 6.392, -5.412], [1.278, 1.276, -5.417], [3.833, 6.394, -5.397], [3.837, 1.278, -5.409], [1.278, 5.106, -4.518], [3.835, 2.554, -4.512], [3.833, 5.11, -4.51], [1.28, 2.556, -4.516], [1.277, 0.004, -4.512], [3.836, 7.674, -4.5], [2.555, -0.0, -3.61], [2.558, 2.556, -3.613], [2.557, 5.11, -3.612], [5.113, -0.0, -3.608], [5.112, 2.555, -3.613], [5.109, 5.11, -3.613], [2.555, 1.278, -2.71], [2.555, 3.832, -2.71], [2.555, 6.387, -2.71], [5.11, 1.278, -2.71], [5.11, 3.832, -2.71], [5.11, 6.387, -2.71], [3.832, 6.387, -1.807], [3.832, 1.278, -1.807], [3.832, 3.832, -1.807], [1.278, 6.387, -1.807], [1.278, 1.278, -1.807], [1.278, 3.832, -1.807], [3.832, 7.665, -0.903], [3.832, 2.555, -0.903], [3.832, 5.11, -0.903], [1.278, 7.665, -0.903], [1.278, 2.555, -0.903], [1.278, 5.11, -0.903], [0.0, 5.11, 0.0], [0.0, 0.0, 0.0], [0.0, 2.555, 0.0], [2.555, 5.11, 0.0], [2.555, 0.0, 0.0], [2.555, 2.555, 0.0], [0.0, 6.387, 0.903], [0.0, 1.278, 0.903], [0.0, 3.832, 0.903], [2.555, 6.387, 0.903], [2.555, 1.278, 0.903], [2.555, 3.832, 0.903], [1.278, 3.832, 1.807], [1.278, 6.387, 1.807], [1.278, 1.278, 1.807], [3.832, 3.832, 1.807], [3.832, 6.387, 1.807], [3.832, 1.278, 1.807], [1.278, 5.11, 2.71], [1.278, 7.665, 2.71], [1.278, 2.555, 2.71], [3.832, 5.11, 2.71], [3.832, 7.665, 2.71], [3.832, 2.555, 2.71], [2.554, 2.556, 3.607], [2.555, 5.109, 3.607], [2.554, -0.002, 3.607], [0.001, 2.556, 3.608], [0.0, 5.105, 3.606], [0.001, 0.003, 3.61], [0.001, 1.284, 4.513], [2.556, 1.283, 4.506], [2.552, 6.38, 4.508], [0.007, 6.381, 4.503], [5.109, 3.831, 4.511], [2.543, 3.832, 4.512], [3.83, 1.287, 5.404], [1.284, 1.296, 5.409], [3.835, 6.375, 5.397], [1.28, 6.374, 5.407], [1.268, 3.836, 5.423], [3.825, 3.833, 5.414], [1.302, 0.001, 6.281], [3.854, 7.662, 6.281], [3.813, 2.551, 6.318], [3.816, 5.115, 6.321], [1.264, 2.573, 6.339], [1.266, 5.101, 6.337], [0.034, 7.664, 7.148], [2.593, 7.669, 7.173], [2.534, 2.584, 7.252], [5.081, 2.557, 7.238], [2.535, 5.084, 7.254], [5.086, 5.11, 7.238], [0.048, 6.441, 8.097], [0.042, 1.224, 8.097], [2.484, 3.832, 8.182], [2.609, 1.289, 8.121], [2.608, 6.384, 8.121], [4.934, 3.834, 8.128], [3.683, 3.834, 8.982], [3.915, 6.606, 8.948], [3.912, 1.056, 8.948], [1.34, 1.085, 8.964], [1.341, 6.578, 8.969], [0.837, 3.832, 9.879], [3.596, -0.002, 10.201], [1.841, 0.0, 10.267], [1.107, 1.549, 10.66], [1.11, 6.114, 10.664], [4.496, 6.258, 10.764], [3.438, 3.832, 10.8], [4.494, 1.406, 10.764], [2.104, 2.77, 11.528], [0.44, 7.665, 11.502], [3.765, 5.222, 11.874], [2.105, 4.89, 11.53], [3.765, 2.444, 11.875], [3.019, 7.667, 12.459], [1.342, 3.831, 12.693], [4.765, 3.833, 12.51], [4.015, 5.035, 13.55], [2.343, 2.405, 13.23], [0.328, 7.666, 13.288], [4.016, 2.631, 13.55], [2.341, 5.261, 13.229], [4.869, 6.285, 14.363], [1.462, 1.109, 14.06], [2.88, 3.833, 14.251], [4.868, 1.381, 14.363], [1.462, 6.558, 14.059], [0.408, 3.833, 15.219], [3.875, 7.666, 15.017], [2.199, 7.667, 15.227], [1.233, 1.402, 15.79], [4.658, 6.537, 16.088], [3.067, 3.834, 15.936], [1.233, 6.267, 15.789], [4.658, 1.132, 16.087], [2.054, 2.606, 16.71], [3.786, 5.238, 16.838], [0.765, 7.668, 16.825], [2.054, 5.063, 16.708], [3.784, 2.43, 16.839], [3.156, 7.667, 17.982], [1.218, 3.835, 17.626], [4.662, 3.833, 17.582]]}}], "notes_on_the_results": {"notes": ["the search could add or remove atoms at the chemical potentials given, as if from a reservoir, and the interface energy includes what that gained; had the two crystals been their only source, with pure elements left over, the same cells would give 2.64 J/m², or less if those elements reacted in turn"]}, "run_times": ["structure search with the learned potential PET-MAD, 2 runs (123 to 177 atoms): 1,032 to 1,365 s each on 16 vCPUs (AMD EPYC).", "r²SCAN relaxation in our DFT code (177 atoms): 235 s on 16 vCPUs (Intel Xeon).", "r²SCAN single point in our DFT code (177 atoms): 568 s on 16 vCPUs (Intel Xeon)."]}